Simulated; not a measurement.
{"formula": "Y3MgN", "space_group": "Pmmm", "property": "Bader charges", "method": {"name": "r²SCAN, with Bader's analysis of the density", "program": "our DFT code", "known_error": "In our tests on over 100 crystals, our DFT code's and VASP's mean charges of an element differed by 0.01 e in the median, and by about 0.3 e at most, in perchlorates, where our DFT code's match a calculation with all the electrons."}, "notes": ["Sites are numbered by element in the order of the structure's list, and are given only where an element's atoms differ by 0.05 e or more.", "A Bader charge is not an oxidation state: in a salt it's usually smaller, and in an alloy it also counts how the atoms share the space.", "Our own script averages the atoms' charges, and gives any maximum of the density on a bond between two like atoms of a non-metal or metalloid to those atoms.", "Electrons between the atoms, as in an electride, count as an atom's unless the density has a maximum there."], "caution": "The crystal's structure or ground state is in some doubt; see the notes after the results.", "values": {"mean_charges_e": {"Y": 1.09, "Mg": -1.17, "N": -2.09}, "charges_of_unlike_sites_e": {"Y1": 0.67, "Y2": 1.29}, "mean_basin_volumes_Å3": {"Y": 22.0, "Mg": 36.3, "N": 16.3}}, "structure": {"cell": {"a": 3.523, "b": 4.811, "c": 6.997}, "sites": [["Y", "1a", 0, 0, 0], ["Y", "2t", 0.5, 0.5, 0.238], ["Mg", "1c", 0, 0, 0.5], ["N", "1e", 0, 0.5, 0]], "relaxed_in": "r²SCAN", "starting_structure": "a calculated one from the Alexandria database"}, "ground_state": {"method": "r²SCAN", "program": "our DFT code", "energy_above_hull_meV_per_atom": 72, "magnetic_order": "none"}, "notes_on_the_results": {"notes": ["The remaining notes are on the crystal's structure and ground state.", "Another structure of this formula, one from Alexandria in space group Pm-3m, lies 70 meV per atom below the crystal."]}, "run_times": {"this_property": ["Our DFT code, r²SCAN single point with Bader charges (5 atoms, 700 k-points): 14 s on 4 vCPUs (AMD EPYC)."]}}